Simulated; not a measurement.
{"formula": "NiRh2B", "space_group": "Pnma", "property": "magnetocrystalline anisotropy and orbital moments", "method": {"name": "r²SCAN with spin–orbit coupling, in the projected form, by second variation, summed by tetrahedra, without the spins' canting", "program": "dft", "known_error": "On 20 ferromagnetic metals in our tests, given their measured structures and orders, it had the measured easy direction for 16 and the anisotropy constant within a factor of two for 10, but another order can reverse its sign. r²SCAN has no unique form for spins that can tilt. On 60 random magnets with small cells, in the DFT code but with smearing, older PAW data and coarser k-meshes, the spin–orbit part in its multicollinear form, which we trust less, differed from the projected form's by a median of 21%, and had the other sign for 6."}, "notes": ["The anisotropy is for 0 K, and includes the dipolar energy. We haven't tested the orbital moments against measurements.", "The remaining notes are on the crystal's structure and ground state.", "r²SCAN can give a metal moments that are too large, or that the real one lacks, and can choose the wrong order."], "caution": "Some of these results are doubtful; see the notes after them.", "values": {"anisotropy_constant_MJ_per_m3": 0.13, "anisotropy_energy_meV_per_magnetic_atom": 0.012, "easy_axis": "c", "hard_axis": "b", "direction_is_clear_of_the_k_point_error": false, "spin_magnetisation_T": 0.47, "orbital_moments_μB": {"spins along c": {"Ni": 0.071, "Rh": 0.026}, "spins along a": {"Ni": 0.069, "Rh": 0.025}}}, "structure": {"cell": {"a": 5.661, "b": 5.65, "c": 5.701}, "sites": [["Ni", "4c", 0.002, 0.25, -0.001], ["Rh", "8d", 0.1657, 0.002, 0.6726], ["B", "4c", 0.1184, 0.25, 0.3777]], "relaxed_in": "r²SCAN", "starting_structure": "a calculated one from the Alexandria database"}, "ground_state": {"method": "r²SCAN", "program": "dft", "energy_above_hull_meV_per_atom": 21, "magnetic_order": "ferromagnetic"}, "notes_on_the_results": {"notes": ["Spin–orbit coupling is added to the collinear state by second variation. In r²SCAN the spin moments within atomic spheres are Ni 0.92, Rh 0.48, B −0.04 μB. The magnetic atoms are taken to be those of Ni and Rh.", "The easiest direction comes out as c. Spins along a cost 0.0122 meV per magnetic atom more, and along b, the hardest, 0.1068. The barrier between the first two is K = 0.128 MJ/m³, to within about 0.067 from the k-points and how they are summed. K is too near its error, so which direction is easier isn't settled.", "In meV per magnetic atom, the energy along a less that along c is made of +0.0149 from spin–orbit coupling in second variation with smearing, −0.0028 from removing the smearing and +0.0001 from the dipolar fields between the atoms (without a sample's shape). Half the change in each element's spin–orbit energy is Ni +0.0058, Rh +0.0109, B +0.0000. That splits what two elements cause together equally between them, and would add up to the first part if second order were exact.", "Orbital moments are means over a site's atoms, projected on orthogonalised (Löwdin) atomic orbitals, in second variation, and positive where parallel to the atom's spin.", "The anisotropy field 2|K|/M would be 0.69 T and the hardness 0.85, but no field, magnetic hardness or energy product is given as a value, since K's sign isn't settled.", "The dipolar part is summed over the spin density of the run without spin–orbit coupling. It leaves out each atom's field on itself, taking an atom to be all the points that lie nearest to it.", "In its projected form, r²SCAN sees the spin density only along the direction that is being tested, so a tilt of the spins away from that direction has no exchange field. Symmetry lets the spins cant when they lie along some of these directions. The projected form leaves out the energy of that canting, which can exceed the whole anisotropy, and reverse its sign.", "The finest k-mesh has 2,000 points. The directions' energies are summed on it by tetrahedra, which have no smearing but converge more slowly with the k-mesh. The density, the spin and orbital moments and the elements' shares have a Gaussian smearing of 0.1 eV. The PAW data and the cutoff, of 528 eV, are the defaults of the DFT code."]}, "run_times": {"this_property": ["r²SCAN single point (16 atoms, 250 k-points, spin-polarised): 33 s on 8 vCPUs (Intel Xeon).", "NumPy and SciPy, dipolar sum over the spin density: 7 s on 8 vCPUs (Intel Xeon).", "r²SCAN single point with force-theorem magnetic anisotropy, continued from the converged state (16 atoms, 250 k-points, 2,000-point k-mesh for the non-self-consistent bands, spin-polarised): 5.2 min on 8 vCPUs (Intel Xeon).", "Together these used 47 vCPU-minutes."]}}